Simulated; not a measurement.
{"formula": "ScCoNi", "space_group": "Imma", "property": "magnetic moments under pressure", "method": {"name": "r²SCAN, from cells of slightly less and more volume with the shape and atoms relaxed, at 0 K", "program": "dft", "known_error": "In our tests of r²SCAN on three strongly magnetic metals, the net moment's fall with pressure was within 12% of the measured one in two of them, but three times too small in YFe₂, and in 29 crystals whose d ln m/d ln V was 1 or more, another meta-GGA found no magnetic order in half, and typically differed by a factor of two in the rest."}, "notes": ["The remaining notes are on the crystal's structure and ground state.", "r²SCAN puts the magnetic metals Cr, Fe and Co too low in energy beside many of their compounds, so one that has been made can seem unstable, most of all where that element is among its competing phases.", "r²SCAN can give a metal moments that are too large, or that the real one lacks, and can choose the wrong order."], "caution": "Some of these results are doubtful; see the notes after them.", "values": {"log_moment_slope_with_log_volume": 1.73, "hydrostatic_bulk_modulus_GPa": 145}, "structure": {"cell": {"a": 4.716, "b": 4.872, "c": 7.058}, "sites": [["Sc", "4e", 0, 0.25, 0.6223], ["Co", "4c", 0.25, 0.25, 0.25], ["Ni", "4a", 0, 0, 0]], "relaxed_in": "r²SCAN", "starting_structure": "a calculated one from the Alexandria database"}, "ground_state": {"method": "r²SCAN", "program": "dft", "energy_above_hull_meV_per_atom": 35, "magnetic_order": "ferromagnetic"}, "notes_on_the_results": {"notes": ["With 2% less and more volume (steps of 0.02 in ln V), and the shape and atoms relaxed, in the same magnetic order, the pressure changes by +3.04 and −2.78 GPa, which is a bulk modulus of 145 GPa. Each 1% of volume changes a by 0.29%, b by 0.36% and c by 0.35%.", "The integral of the spin density's size, which is 0.78 μB per atom, changes by −3.48% when squeezed and by +3.44% when stretched, so d ln m/d ln V is 1.73. The net moment changes by −0.024 and +0.026 μB per formula unit.", "Its elastic constants didn't settle whether the structure is mechanically stable, and these results are for it with its symmetry kept."]}, "run_times": {"this_property": ["r²SCAN relaxation in a fixed cell, 6 runs (6 atoms, 1,080 k-points, spin-polarised): from 16 s (2 steps) to 1.8 min (3 steps) on 16 vCPUs, summing to 3.8 min."]}}